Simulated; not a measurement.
{"formula": "Sc5Si3", "space_group": "P6_3/mcm", "property": "vacancy", "of": {"defect": "Sc vacancy", "site": ["Sc", "4d", "1/3", "2/3", 0], "charge": 0}, "method": {"name": "r²SCAN supercell, relaxed in a fixed cell", "program": "dft", "known_error": "In 25 pure metals the vacancy's energy was 0.3 eV from the measured one on average and up to 1.1 eV off; no alloy or metallic compound was checked, and of magnetic compounds only two oxides, whose O vacancies were 0.3 and 0.9 eV too high."}, "notes": ["It is in a supercell of 48 atoms that repeats every 9.8 Å.", "In the compound the chemical potential of Sc is at most its element's, and wherever it is lower, the vacancy costs less by as much.", "An element's sites are numbered in the order in which the structure lists them."], "caution": "The crystal's structure or ground state is in some doubt; see the notes after the results.", "values": {"formation_energy_with_its_atom_put_in_its_element_eV": 2.7, "the_same_with_no_atom_moved_eV": 3.07, "element_as": "hcp Sc (space group P6_3/mmc, ferromagnetic in r²SCAN, unlike the real metal; the moments lower it by about 40 meV per atom)", "change_of_net_moment_muB": 0.0}, "structure": {"cell": {"a": 7.888, "c": 5.834}, "sites": [["Sc", "4d", "1/3", "2/3", 0], ["Sc", "6g", 0.242, 0, 0.25], ["Si", "6g", 0.6057, 0, 0.25]], "relaxed_in": "r²SCAN", "starting_structure": "a calculated one from the Materials Project"}, "ground_state": {"method": "r²SCAN", "program": "dft", "energy_above_hull_meV_per_atom": 0, "magnetic_order": "none"}, "notes_on_the_results": {"notes": ["Of the sites that DFT relaxed, the cheapest is Sc1.", "Relaxing moves the nearest atoms: 6 Si by 0.04 Å outwards on average; 8 Sc by 0.07 to 0.20 Å inwards.", "A learned potential (PET-OMat) gave DFT its first guesses, and found no other low minimum by pushing the atoms around this vacancy. Also relaxed: Sc2, 0.78 eV higher (its largest move is Si's 0.21 Å).", "The remaining notes are on the crystal's structure and ground state.", "Learned potentials relaxed some other structures of this formula and put them higher, and DFT didn't calculate them, so one may still be lower."]}, "run_times": {"this_property": ["The learned potential PET-OMat, relaxations of a supercell with a vacancy (47 atoms, 2 defect positions): 25 s on 16 vCPUs (AMD EPYC).", "r²SCAN relaxation in a fixed cell, 3 runs (3×3×3 k-mesh): from 79 s (47 atoms, 3 steps) to 87 s (47 atoms, 4 steps) on 16 vCPUs (AMD EPYC), summing to 4.2 min.", "r²SCAN single point, 8 runs: from 13 s (47 atoms, 3×3×3 k-mesh) to 5.3 min (47 atoms, 3×3×3 k-mesh, spin-polarised) on 16 vCPUs, summing to 13 min.", "r²SCAN single point (16 atoms, 81 k-points): 15 s on 4 vCPUs (AMD EPYC).", "Together these used 4.6 vCPU-hours.", "Its runs, timed or not, include those on the perfect crystal, but not any shared ones behind its element's energy."]}}